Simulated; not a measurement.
{"formula": "V2O3F3", "space_group": "P1", "property": "relaxed structure and formation energy", "method": {"name": "r²SCAN+U (U = 1 eV on V)", "program": "dft", "known_error": "On oxides and halides with a U in our tests, it missed measured formation enthalpies by 0.03 eV per atom and volumes by 1% on average. Its competing phases and elements may have used any of our builds. Put on one zero, their energies agreed within 0.13 meV per atom in nine of ten, but about one magnetic run in fifty ended in another state."}, "notes": ["The hull is built from a list of measured and predicted phases of these elements, in the same method. Most of those were relaxed by a learned potential and then loosely by DFT, which in a few left the potential's cell as it was.", "The energies of the metals with a U, and of O₂, F₂ and Cl₂, each have a shift that is fitted to measured formation enthalpies.", "In our tests on fluorides of Cr and Co, the method favoured the metal's higher valence by about 0.2 eV per metal atom, which bears on the energy above the hull.", "A label such as V1 counts that element's sites, in the structure's order.", "The formation energy is relative to V's fitted energy, O₂'s fitted energy and F₂'s fitted energy.", "Its gap is called direct or indirect in the zone of the magnetic cell, which is twice as large as the crystal's primitive cell and folds its bands.", "In our tests on six oxides and oxyhalides of Ti or V with one d electron, the gap in r²SCAN with a U was 0.1 to 0.7 eV too narrow in three, but about 0.8 too wide in the three whose measured gaps are only 0.1 to 0.2 eV.", "r²SCAN+U can choose the wrong magnetic order, or give one to a crystal that really has none.", "A U can give moments to a compound with one d electron that really has none, as it does the metal SrVO₃, and VO₂, whose ions really pair."], "caution": "Some of these results are doubtful; see the notes after them.", "values": {"formation_energy_eV_per_atom": -2.66, "energy_above_hull_meV_per_atom": 16, "band_gap_eV": 1.53, "gap_is_direct": true, "least_direct_gap_eV": 1.53, "density_g_per_cm3": 3.43, "volume_Å3_per_atom": 12.51, "magnetic_order": "antiferromagnetic", "kind_of_order_is_decided_in_this_method": true, "net_moment_μB_per_formula_unit": 0.0, "dimensions_of_bonding": 3, "is_polar": true, "nearest_neighbours_Å": {"V–O": 1.61, "V–F": 1.85}, "neighbours": {"V1 and V6": "3 O (1 at 1.61 and 2 at 1.91 to 1.96 Å) and 3 F at 1.92 to 2.09 Å [VO₃F₃ octahedron, uneven bonds, angles 81 to 100°]", "V2": "3 O (1 at 1.64, 1 at 1.91 and 1 at 2.12 Å) and 3 F (1 at 1.88, 1 at 1.96 and 1 at 1.97 Å) [VO₃F₃ octahedron, uneven bonds, angles 82 to 99°]", "V3, V4 and V5": "3 O (2 at 1.62 to 1.67 and 1 at 2.13 to 2.14 Å) and 3 F at 1.85 to 2.12 Å [VO₃F₃ octahedron, uneven bonds, angles 76 to 104°]", "O1, O2, O4, O5, O6, O7 and O9": "2 V (1 at 1.61 to 1.67 and 1 at 1.91 to 2.14 Å) (145 to 167° apart)", "O3": "2 V at 1.66 and 1.91 Å (149° apart)", "O8": "2 V at 1.61 and 2.14 Å (162° apart)", "F1 and F5": "2 V (1 at 1.85 to 1.86 and 1 at 2.12 Å) (149 to 173° apart)", "F2, F3, F4, F6, F7 and F8": "2 V at 1.88 to 2.09 Å (145 to 170° apart)", "F9": "2 V at 1.92 and 1.95 Å (139° apart)"}, "shortest_distances_of_other_pairs_Å": {"V–V": 3.42}, "lowest_mixture_of_other_formulas": [{"formula": "VOF2", "space_group": "Cc", "share_of_atoms": 0.5, "formation_energy_eV_per_atom": -2.88, "structure_is_from": "our own calculations"}, {"formula": "V2O3F4", "space_group": "C2/c", "share_of_atoms": 0.281, "formation_energy_eV_per_atom": -2.61, "structure_is_from": "our own calculations"}, {"formula": "V2O5", "space_group": "P4/n", "share_of_atoms": 0.219, "formation_energy_eV_per_atom": -2.296, "structure_is_from": "our own calculations"}], "energy_above_that_mixture_meV_per_atom": 16}, "structure": {"cell": {"a": 5.165, "b": 5.154, "c": 12.987, "alpha": 88.94, "beta": 89.8, "gamma": 60.29}, "sites": [["V", "1a", 0, 0, 0], ["V", "1a", 0.0265, 0.9633, 0.5], ["V", "1a", 0.3223, 0.3583, 0.3408], ["V", "1a", 0.391, 0.3447, 0.8275], ["V", "1a", 0.6467, 0.657, 0.1588], ["V", "1a", 0.7209, 0.6298, 0.6685], ["O", "1a", 0.0063, 0.4257, 0.7408], ["O", "1a", 0.1342, 0.2334, 0.4044], ["O", "1a", 0.2675, 0.6532, 0.4074], ["O", "1a", 0.3703, 0.7664, 0.0755], ["O", "1a", 0.4376, 0.5542, 0.7379], ["O", "1a", 0.602, 0.4369, 0.2387], ["O", "1a", 0.6791, 0.249, 0.9039], ["O", "1a", 0.8047, 0.9125, 0.0748], ["O", "1a", 0.9239, 0.7715, 0.5748], ["F", "1a", 0.0437, 0.5648, 0.2374], ["F", "1a", 0.1066, 0.6684, 0.905], ["F", "1a", 0.2523, 0.1045, 0.9066], ["F", "1a", 0.3562, 0.9189, 0.5763], ["F", "1a", 0.4724, 0.996, 0.2381], ["F", "1a", 0.585, 0.9953, 0.7462], ["F", "1a", 0.7001, 0.0843, 0.3995], ["F", "1a", 0.7675, 0.3448, 0.5664], ["F", "1a", 0.9415, 0.3513, 0.0743]], "relaxed_in": "r²SCAN+U (U = 1 eV on V)", "before_relaxation": {"source": "a calculated one from the Materials Project", "space_group": "P1", "cell": {"a": 5.117, "b": 5.122, "c": 12.971, "alpha": 88.95, "beta": 89.75, "gamma": 60.37}, "sites": [["V", "1a", 0, 0, 0], ["V", "1a", 0.0381, 0.9557, 0.4992], ["V", "1a", 0.3251, 0.3547, 0.3406], ["V", "1a", 0.3946, 0.3416, 0.8279], ["V", "1a", 0.6495, 0.655, 0.1601], ["V", "1a", 0.7277, 0.6243, 0.6697], ["O", "1a", 0.0193, 0.4124, 0.7423], ["O", "1a", 0.1259, 0.2386, 0.4067], ["O", "1a", 0.2717, 0.6577, 0.4085], ["O", "1a", 0.3674, 0.7613, 0.0763], ["O", "1a", 0.4429, 0.56, 0.7379], ["O", "1a", 0.6067, 0.4277, 0.2406], ["O", "1a", 0.6913, 0.2481, 0.9054], ["O", "1a", 0.796, 0.9168, 0.0759], ["O", "1a", 0.9355, 0.7588, 0.5756], ["F", "1a", 0.0362, 0.5766, 0.2383], ["F", "1a", 0.1054, 0.666, 0.9069], ["F", "1a", 0.2688, 0.0917, 0.9083], ["F", "1a", 0.3633, 0.9209, 0.5768], ["F", "1a", 0.4586, 0.9988, 0.2398], ["F", "1a", 0.6068, 0.9899, 0.7451], ["F", "1a", 0.7011, 0.0759, 0.4027], ["F", "1a", 0.7692, 0.3384, 0.5686], ["F", "1a", 0.9491, 0.3486, 0.0749]]}}, "notes_on_the_results": {"notes": ["DFT reaches this structure both by itself and after a learned potential has taken the relaxation's first steps. No distortion of lower symmetry was looked for, except any that an order of spins or orbitals brings, so the crystal may be unstable against one.", "Through its 3 O and 3 F, each V shares corners with 6 V (V–O/F–V 139 to 173°).", "The V₂O₅ in the mixture lies 11 meV per atom below a measured form, which is in space group Pmmn (COD 2020756).", "Another structure of this formula, one built by analogy in space group P-1, is large and not calculated here, and lies about 11 meV per atom below the crystal by learned potentials' estimate. The estimate rests on a structure that a learned potential relaxed, and DFT didn't.", "Another structure of this formula, one from the Materials Project in space group P1 too, lies 5 meV per atom below the crystal, which counts as a tie, and has nearly the same volume.", "Occupations of the d shells' natural orbitals, out of 1 for each spin, with U = 1 eV on V: V1, majority 0.91, 0.36, 0.31, 0.29, 0.21 and minority 0.31, 0.23, 0.22, 0.21, 0.08; V2, majority 0.94, 0.35, 0.33, 0.28, 0.22 and minority 0.30, 0.21, 0.20 × 2, 0.09; V3, majority 0.38, 0.36, 0.33, 0.28 × 2 and minority 0.37, 0.32, 0.28 × 2, 0.22; V4, majority 0.40, 0.38, 0.35, 0.31, 0.28 and minority 0.36, 0.30, 0.27, 0.24, 0.21. Other sites are left out.", "The electrons with a U may settle in several states, and this is the lowest that a search found in this cell."]}, "run_times": {"relaxation_and_ground_state": ["The learned potential PET-OMat, first guess at the structure, which DFT may not use (24 atoms): 17 s on 4 vCPUs (AMD EPYC).", "r²SCAN+U single point, 49 runs (spin-polarised): from 12 s (24 atoms, 40 k-points, light settings) to 2.4 min (48 atoms, 96 k-points) on 16 vCPUs, summing to 25 min.", "r²SCAN+U single point (24 atoms, 40 k-points, light settings): 19 s on 4 vCPUs (AMD EPYC).", "r²SCAN+U search for the lowest filling of the orbitals, 2 runs (24 atoms, spin-polarised, light settings): 26 s (9 k-points) and 30 s (12 k-points) on 4 vCPUs (AMD EPYC).", "r²SCAN+U search for the lowest filling of the orbitals (48 atoms, 6 k-points, spin-polarised, light settings): 22 s on 16 vCPUs (AMD EPYC).", "r²SCAN+U relaxation, 6 runs: from 27 s (24 atoms, 40 k-points, 8 steps) to 54 s (48 atoms, 20 k-points, spin-polarised, 7 steps) on 16 vCPUs (AMD EPYC), summing to 4.1 min.", "r²SCAN+U single point with band energies, 2 runs (48 atoms, 96 k-points, spin-polarised): 2.4 min (bands at 68 k-points) and 3.4 min (bands at 82 k-points) on 16 vCPUs (AMD EPYC).", "Together these used 9.6 vCPU-hours."]}}